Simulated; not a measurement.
{"subject": "Diffusion of Ti along the Σ5 (310)[001] symmetric tilt boundary of Cu (fcc)", "series": ["Solutes and the host's own atoms diffusing along the Σ5 (310)[001] symmetric tilt boundary of Cu (fcc), in which the moving element changes", "Diffusion of Ti along grain boundaries of Cu (fcc), in which the boundary changes", "Diffusion of Ti along the Σ5 (310)[001] symmetric tilt boundary of metals, in which the host changes"], "method": "Plane-wave PAW r²SCAN, at a cutoff of 450 eV, with no spin–orbit coupling, zero-point energy, tunnelling or entropy. The periodic cell has 160 sites and one defect, 9.1 Å from its images. Its size is fixed, as are the atoms at its second boundary, 11.6 Å away. The perfect crystal's cell has 108 sites, and meshes that are about as dense. A learned potential proposed the defect's forms and the hops between them, some of several atoms at once, within about 4.5 Å of the boundary. An optimiser of ours then relaxed on r²SCAN's forces the forms that might be lowest, and the forms and saddles of the lowest routes, aiming at 0.03 eV/Å, on 4 k-points and with a Gaussian smearing of 0.25 eV. It passed by those of the host's hops that the potential, corrected by the case's DFT results, put about 0.3 eV or more under their route's top. Hops in which atoms pass from site to site in a ring round the cell were left out. Each relaxed hop was traced from end to end, in steps that move no atom by more than about 1 Å, so a short one may have no points but its ends and its top. No frequencies were calculated. Each energy is a single point on 32 k-points, with a search for lower electronic states, extrapolated from a smearing of 0.15 eV. There the program solves a few k-points and interpolates to the rest, and the search's trials take a coarser mesh. The other methods are such single points on r²SCAN's deciding structures, on 32 k-points, scaled to their own volume of Cu: PBEsol (360 eV, lengths × 0.9964) and RPBE (360 eV, lengths × 1.0269). Lengths, charges and moments are r²SCAN's. A route is a chain of hops that carries Ti on without end, at least partly along the named direction, and its migration barrier is its highest point over that defect's lowest form. A guest and its vacancy or extra atom travel together, within about half the cell's width, so routes on which they part are left out. Each activation energy counts from the lowest state in its own cell, so where the boundary binds the mover it can have a higher one than the crystal and still carry more. An activation energy adds the cost of forming that defect from the lowest state of Ti in the same cell, with the host's atoms taken from or given to the perfect crystal.", "known_errors": "In random cases without a gap, a second search, twice as hard and on another potential, changed the easiest direction's value by 0.03 eV on average (2% of the mean value), and by over 0.1 eV in 4 of 32, and the other direction's by 0.02 eV on average (1% of the mean value), and by over 0.1 eV in 3 of 32. In tests, mostly of metals' grain boundaries, a new search in a cell of about twice the area changed the easiest direction's value by 0.15 eV on average (8% of the mean value), and by over 0.1 eV in 7 of 12, and the other direction's by 0.13 eV on average (6% of the mean value), and by over 0.1 eV in 3 of 11. One ordered boundary or interface at 0 K isn't a real one, which is more disordered and has many routes.", "lab_check": "This sort missed its lab check, of activation energies in metals. Differences between guests in one metal were off by 0.41 eV, or 148% of their measured size. Differences between metals' self-diffusion were off by 0.50 eV, or 54% of their measured size. Most guests' measurements are of the triple product, which includes segregation, and were compared with the route's top over the guest in the perfect crystal. The median of three of our higher-energy boundaries stood for a polycrystal. Each was taken in its easiest direction, though a real polycrystal needs the harder ones too.", "clean_boundary": {"method": "r²SCAN", "crystal": "fcc", "sigma": 5, "disorientation_deg": 36.87, "energy_J_m2": 0.972, "excess_volume_A": 0.33, "work_of_separation_J_m2": 2.82, "roomiest_hole_radius_A": 2.03, "roomiest_hole_radius_in_the_bulk_A": 1.79, "repeat_in_coincidence_cells": 1, "found_by": "A search of 1,189 trials on interatomic potentials, ranked by the learned PET-MAD, varied the grains' slide, the boundary's number of atoms and its repeat, at the crystal's composition. r²SCAN relaxed the lowest candidates, and this is the lowest of those that ended soundly, or the simplest that ties with it."}, "doubts": ["Some of these results are doubtful; see the notes after them."], "in_the_perfect_crystal": [{"defect": "Ti on a site", "searched": {"PET-MAD": {"starts": 5, "forms": 1}, "r²SCAN": {"forms": 1}}, "forms": [{"form": "A", "Ti": {"neighbours_A": {"Cu": [2.57, 2.57, 2.57, 2.57, 2.57, 2.57, 2.57, 2.57, 2.57, 2.57, 2.57, 2.58]}, "next_atom_beyond_those_A": 3.57, "Voronoi_volume_A3": 12.0, "from_the_nearest_Cu_site_A": 0.0, "Bader_charge_e": 1.39, "moment_muB": 0.0}, "over_the_lowest_form_eV": {"r²SCAN": 0.0}}], "lowest_form_over_the_lowest_state_of_Ti_here_eV": {"r²SCAN": 0.0, "PBEsol": 0.0, "RPBE": 0.0}}, {"defect": "Ti in place of Cu, with one Cu vacancy", "searched": {"PET-MAD": {"starts": 20, "forms": 7, "paths": 17}, "r²SCAN": {"forms": 7, "paths": 2, "further_tops_looked_at": 5}}, "forms": [{"form": "A", "Ti": {"neighbours_A": {"Cu": [2.57, 2.57, 2.57, 2.57, 2.57, 2.57, 2.57, 2.57, 2.58, 2.58, 2.58, 2.58]}, "next_atom_beyond_those_A": 3.56, "Voronoi_volume_A3": 12.1, "from_the_nearest_Cu_site_A": 0.0, "Bader_charge_e": 1.39, "moment_muB": 0.0}, "emptiest_Cu_site_before_it_was_emptied": {"neighbours_A": {"Cu": [2.53, 2.53, 2.53, 2.53, 2.53, 2.53, 2.53, 2.53, 2.53, 2.53, 2.53, 2.53]}, "next_atom_beyond_those_A": 3.58, "Voronoi_volume_A3": 11.4}, "nearest_atom_to_that_site_now_A": 2.48, "Ti_to_that_A": 6.69, "over_the_lowest_form_eV": {"r²SCAN": 0.0}}, {"form": "B", "Ti": {"neighbours_A": {"Cu": [2.52, 2.53, 2.53, 2.53, 2.56, 2.56, 2.63, 2.63, 2.63, 2.63, 2.67]}, "next_atom_beyond_those_A": 3.39, "Voronoi_volume_A3": 13.3, "from_the_nearest_Cu_site_A": 0.17, "Bader_charge_e": 1.39, "moment_muB": 0.0}, "emptiest_Cu_site_before_it_was_emptied": {"neighbours_A": {"Cu": [2.53, 2.53, 2.53, 2.53, 2.53, 2.53, 2.53, 2.53, 2.53, 2.53, 2.53, 2.53]}, "next_atom_beyond_those_A": 3.58, "Voronoi_volume_A3": 11.4}, "nearest_atom_to_that_site_now_A": 2.36, "Ti_to_that_A": 2.36, "over_the_lowest_form_eV": {"r²SCAN": 0.01}}, {"form": "C", "Ti": {"neighbours_A": {"Cu": [2.57, 2.57, 2.57, 2.57, 2.57, 2.57, 2.57, 2.57, 2.57, 2.57, 2.58, 2.58]}, "next_atom_beyond_those_A": 3.56, "Voronoi_volume_A3": 12.0, "from_the_nearest_Cu_site_A": 0.0, "Bader_charge_e": 1.38, "moment_muB": 0.0}, "emptiest_Cu_site_before_it_was_emptied": {"neighbours_A": {"Cu": [2.53, 2.53, 2.53, 2.53, 2.53, 2.53, 2.53, 2.53, 2.53, 2.53, 2.53, 2.53]}, "next_atom_beyond_those_A": 3.58, "Voronoi_volume_A3": 11.4}, "nearest_atom_to_that_site_now_A": 2.49, "Ti_to_that_A": 5.65, "over_the_lowest_form_eV": {"r²SCAN": 0.05}}, {"form": "D", "Ti": {"neighbours_A": {"Cu": [2.56, 2.56, 2.57, 2.57, 2.57, 2.57, 2.57, 2.57, 2.57, 2.57, 2.57, 2.57]}, "next_atom_beyond_those_A": 3.56, "Voronoi_volume_A3": 12.0, "from_the_nearest_Cu_site_A": 0.01, "Bader_charge_e": 1.38, "moment_muB": 0.0}, "emptiest_Cu_site_before_it_was_emptied": {"neighbours_A": {"Cu": [2.53, 2.53, 2.53, 2.53, 2.53, 2.53, 2.53, 2.53, 2.53, 2.53, 2.53, 2.53]}, "next_atom_beyond_those_A": 3.58, "Voronoi_volume_A3": 11.4}, "nearest_atom_to_that_site_now_A": 2.49, "Ti_to_that_A": 3.58, "over_the_lowest_form_eV": {"r²SCAN": 0.07}}], "lowest_form_over_the_lowest_state_of_Ti_here_eV": {"r²SCAN": 1.14, "PBEsol": 1.23, "RPBE": 0.98}, "main_hops": [{"hop": 1, "between_forms": ["B", "B"], "atoms_that_move_A": [["Ti", 2.19]], "Ti_at_the_top": {"neighbours_A": {"Cu": [2.41, 2.41, 2.41, 2.41, 2.75, 2.75, 2.75, 2.76]}, "next_atom_beyond_those_A": 3.28, "Voronoi_volume_A3": 14.9, "Bader_charge_e": 1.4, "moment_muB": 0.33}, "top_over_its_two_ends_eV": {"r²SCAN": [0.57, 0.57]}, "top_over_the_lowest_form_eV": {"r²SCAN": 0.57}}, {"hop": 2, "between_forms": ["D", "B"], "atoms_that_move_A": [["Cu", 2.42]], "Cu_at_the_top": {"neighbours_A": {"Cu": [2.33, 2.33, 2.35, 2.35, 2.67, 2.74, 2.76], "Ti": [2.69]}, "next_atom_beyond_those_A": 3.25, "Voronoi_volume_A3": 14.4, "Bader_charge_e": -0.02, "moment_muB": 0.0}, "top_over_its_two_ends_eV": {"r²SCAN": [0.67, 0.73]}, "top_over_the_lowest_form_eV": {"r²SCAN": 0.74}}], "lowest_route_in_any_direction": {"hops_in_a_repeat": 5, "repeat_A": 2.53, "highest_hop": 2, "migration_barrier_eV": {"r²SCAN": 0.74, "PBEsol": 0.74, "RPBE": 0.63}}}, {"defect": "Ti as an interstitial, or on a site beside an interstitial Cu atom", "not_calculated": "The learned potential put this defect's forms, and any routes that it found, over 1 eV above another's."}], "at_the_boundary": [{"defect": "Ti on a site", "searched": {"PET-MAD": {"starts": 25, "forms": 9}, "r²SCAN": {"forms": 1}}, "forms": [{"form": "A", "Ti": {"height_A": 0.0, "neighbours_A": {"Cu": [2.65, 2.65, 2.69, 2.69, 2.69, 2.69, 2.82, 2.83, 2.84, 2.84, 2.85, 2.85, 2.87, 2.88]}, "next_atom_beyond_those_A": 3.52, "Voronoi_volume_A3": 14.7, "from_the_nearest_Cu_site_A": 0.03, "Bader_charge_e": 1.46, "moment_muB": 0.41}, "over_the_lowest_form_eV": {"r²SCAN": 0.0}}], "lowest_form_over_the_lowest_state_of_Ti_here_eV": {"r²SCAN": 0.0, "PBEsol": 0.0, "RPBE": 0.0}}, {"defect": "Ti in place of Cu, with one Cu vacancy", "searched": {"PET-MAD": {"starts": 202, "forms": 165, "paths": 355}, "r²SCAN": {"forms": 18, "paths": 13, "further_tops_looked_at": 4}}, "forms": [{"form": "A", "Ti": {"height_A": 0.0, "neighbours_A": {"Cu": [2.63, 2.66, 2.68, 2.69, 2.69, 2.7, 2.82, 2.82, 2.83, 2.83, 2.83, 2.85, 2.87, 2.87]}, "next_atom_beyond_those_A": 3.46, "Voronoi_volume_A3": 14.6, "from_the_nearest_Cu_site_A": 0.03, "Bader_charge_e": 1.46, "moment_muB": 0.36}, "emptiest_Cu_site_before_it_was_emptied": {"height_A": 1.15, "neighbours_A": {"Cu": [2.29, 2.42, 2.44, 2.44, 2.44, 2.51, 2.52, 2.52, 2.65, 2.65]}, "next_atom_beyond_those_A": 3.43, "Voronoi_volume_A3": 11.9}, "nearest_atom_to_that_site_now_A": 1.97, "Ti_to_that_A": 4.62, "over_the_lowest_form_eV": {"r²SCAN": 0.0}}, {"form": "B", "Ti": {"height_A": 0.12, "neighbours_A": {"Cu": [2.62, 2.62, 2.62, 2.79, 2.79, 2.88, 2.89, 2.89, 3.02, 3.02, 3.04, 3.23, 3.23]}, "next_atom_beyond_those_A": 3.28, "Voronoi_volume_A3": 16.4, "from_the_nearest_Cu_site_A": 1.03, "Bader_charge_e": 1.38, "moment_muB": 0.95}, "emptiest_Cu_site_before_it_was_emptied": {"height_A": 1.15, "neighbours_A": {"Cu": [2.29, 2.42, 2.44, 2.44, 2.44, 2.51, 2.52, 2.52, 2.65, 2.65]}, "next_atom_beyond_those_A": 3.43, "Voronoi_volume_A3": 11.9}, "nearest_atom_to_that_site_now_A": 1.27, "Ti_to_that_A": 1.27, "over_the_lowest_form_eV": {"r²SCAN": 0.08}}, {"form": "C", "Ti": {"height_A": 1.38, "neighbours_A": {"Cu": [2.46, 2.48, 2.56, 2.57, 2.6, 2.64, 2.65, 2.66, 2.67, 2.68, 2.75, 2.91]}, "next_atom_beyond_those_A": 3.44, "Voronoi_volume_A3": 13.1, "from_the_nearest_Cu_site_A": 0.19, "Bader_charge_e": 1.42, "moment_muB": 0.0}, "emptiest_Cu_site_before_it_was_emptied": {"height_A": 1.15, "neighbours_A": {"Cu": [2.29, 2.42, 2.44, 2.44, 2.44, 2.51, 2.52, 2.52, 2.65, 2.65]}, "next_atom_beyond_those_A": 3.43, "Voronoi_volume_A3": 11.9}, "nearest_atom_to_that_site_now_A": 1.94, "Ti_to_that_A": 4.37, "over_the_lowest_form_eV": {"r²SCAN": 0.59}}, {"form": "D", "Ti": {"height_A": 2.03, "neighbours_A": {"Cu": [2.46, 2.49, 2.54, 2.55, 2.56, 2.61, 2.68, 2.7, 2.72, 2.75, 2.83]}, "next_atom_beyond_those_A": 3.31, "Voronoi_volume_A3": 13.6, "from_the_nearest_Cu_site_A": 0.21, "Bader_charge_e": 1.39, "moment_muB": -0.0}, "emptiest_Cu_site_before_it_was_emptied": {"height_A": 2.71, "neighbours_A": {"Cu": [2.44, 2.44, 2.5, 2.51, 2.51, 2.52, 2.52, 2.54, 2.56, 2.56, 2.56, 2.89]}, "next_atom_beyond_those_A": 3.55, "Voronoi_volume_A3": 11.6}, "nearest_atom_to_that_site_now_A": 1.92, "Ti_to_that_A": 2.35, "over_the_lowest_form_eV": {"r²SCAN": 0.9}}, {"form": "E", "Ti": {"height_A": 2.52, "neighbours_A": {"Cu": [2.44, 2.5, 2.54, 2.55, 2.58, 2.63, 2.64, 2.69, 2.75, 2.76, 2.79]}, "next_atom_beyond_those_A": 3.14, "Voronoi_volume_A3": 13.7, "from_the_nearest_Cu_site_A": 0.32, "Bader_charge_e": 1.39, "moment_muB": -0.0}, "emptiest_Cu_site_before_it_was_emptied": {"height_A": 2.1, "neighbours_A": {"Cu": [2.41, 2.42, 2.51, 2.51, 2.53, 2.53, 2.55, 2.55, 2.55, 2.55, 2.83, 2.83]}, "next_atom_beyond_those_A": 3.56, "Voronoi_volume_A3": 11.8}, "nearest_atom_to_that_site_now_A": 2.06, "Ti_to_that_A": 2.24, "over_the_lowest_form_eV": {"r²SCAN": 0.93}}, {"form": "F", "Ti": {"height_A": 2.01, "neighbours_A": {"Cu": [2.43, 2.53, 2.54, 2.55, 2.59, 2.6, 2.68, 2.68, 2.7, 2.77, 2.84]}, "next_atom_beyond_those_A": 3.3, "Voronoi_volume_A3": 13.8, "from_the_nearest_Cu_site_A": 0.22, "Bader_charge_e": 1.39, "moment_muB": 0.0}, "emptiest_Cu_site_before_it_was_emptied": {"height_A": 1.56, "neighbours_A": {"Cu": [2.43, 2.43, 2.52, 2.52, 2.53, 2.53, 2.53, 2.55, 2.55, 2.56, 2.82, 3.13]}, "next_atom_beyond_those_A": 3.55, "Voronoi_volume_A3": 12.2}, "nearest_atom_to_that_site_now_A": 2.16, "Ti_to_that_A": 2.32, "over_the_lowest_form_eV": {"r²SCAN": 0.95}}], "main_hops": [{"hop": 1, "between_forms": ["one that isn't listed", "one that isn't listed"], "atoms_that_move_A": [["Cu", 2.31], ["Cu", 2.31]], "Cu_at_the_top": {"height_A": 0.94, "neighbours_A": {"Cu": [2.36, 2.38, 2.44, 2.44, 2.45]}, "next_atom_beyond_those_A": 2.9, "Voronoi_volume_A3": 14.5, "Bader_charge_e": 0.05, "moment_muB": -0.0}, "top_over_the_lowest_form_eV": {"r²SCAN": 1.16}}, {"hop": 2, "between_forms": ["D", "E"], "atoms_that_move_A": [["Ti", 2.07]], "Ti_at_the_top": {"height_A": 2.09, "neighbours_A": {"Cu": [2.41, 2.48, 2.54, 2.62, 2.66, 2.72, 2.73, 2.78, 3.0, 3.05]}, "next_atom_beyond_those_A": 3.18, "Voronoi_volume_A3": 15.3, "Bader_charge_e": 1.4, "moment_muB": 0.27}, "top_over_its_two_ends_eV": {"r²SCAN": [0.33, 0.3]}, "top_over_the_lowest_form_eV": {"r²SCAN": 1.23}}, {"hop": 3, "between_forms": ["C", "F"], "atoms_that_move_A": [["Ti", 2.4], ["Cu", 2.38]], "Ti_at_the_top": {"height_A": 1.78, "neighbours_A": {"Cu": [2.37, 2.42, 2.52, 2.61, 2.62, 2.7, 2.76, 2.8, 2.89, 2.9]}, "next_atom_beyond_those_A": 3.2, "Voronoi_volume_A3": 14.8, "Bader_charge_e": 1.39, "moment_muB": 0.0}, "top_over_its_two_ends_eV": {"r²SCAN": [0.72, 0.35]}, "top_over_the_lowest_form_eV": {"r²SCAN": 1.3}}], "lowest_route_along_[001]": {"hops_in_a_repeat": 13, "repeat_A": {"[001]": 3.58, "[1-30]": 0.0}, "highest_hop": 2, "migration_barrier_eV": {"r²SCAN": 1.23, "PBEsol": 1.23, "RPBE": 1.1}}, "lowest_route_along_[1-30]": {"hops_in_a_repeat": 16, "repeat_A": {"[001]": 0.0, "[1-30]": 5.65}, "highest_hop": 3, "migration_barrier_eV": {"r²SCAN": 1.3, "PBEsol": 1.31, "RPBE": 1.14}}}, {"defect": "Ti as an interstitial, or on a site beside an interstitial Cu atom", "searched": {"PET-MAD": {"starts": 132, "forms": 56, "paths": 446}, "r²SCAN": {"forms": 12, "paths": 7, "further_tops_looked_at": 10}}, "forms": [{"form": "A", "Ti": {"height_A": 0.0, "neighbours_A": {"Cu": [2.67, 2.67, 2.69, 2.7, 2.7, 2.7, 2.85, 2.86, 2.86, 2.87, 2.88, 2.88, 2.88, 2.89]}, "next_atom_beyond_those_A": 3.47, "Voronoi_volume_A3": 14.9, "from_the_nearest_Cu_site_A": 0.05, "Bader_charge_e": 1.46, "moment_muB": 0.57}, "Cu_atom_farthest_off_a_site": {"height_A": 0.02, "neighbours_A": {"Cu": [2.3, 2.3, 2.31, 2.36, 2.36, 2.36, 2.36, 2.51, 2.52, 2.75, 2.79]}, "next_atom_beyond_those_A": 3.77, "Voronoi_volume_A3": 10.3, "from_the_nearest_Cu_site_A": 1.93}, "Ti_to_that_A": 3.77, "host_atoms_well_off_their_sites": 1, "over_the_lowest_form_eV": {"r²SCAN": 0.0}}, {"form": "B", "Ti": {"height_A": 1.66, "neighbours_A": {"Cu": [2.42, 2.5, 2.51, 2.51, 2.53, 2.53, 2.58, 2.58, 2.65, 2.72, 2.73, 2.84]}, "next_atom_beyond_those_A": 3.29, "Voronoi_volume_A3": 12.2, "from_the_nearest_Cu_site_A": 0.14, "Bader_charge_e": 1.39, "moment_muB": -0.0}, "Cu_atom_farthest_off_a_site": {"height_A": 0.21, "neighbours_A": {"Cu": [2.29, 2.3, 2.33, 2.33, 2.38, 2.38, 2.56, 2.64, 2.64], "Ti": [2.42]}, "next_atom_beyond_those_A": 3.04, "Voronoi_volume_A3": 10.6, "from_the_nearest_Cu_site_A": 1.89}, "Ti_to_that_A": 2.42, "host_atoms_well_off_their_sites": 1, "over_the_lowest_form_eV": {"r²SCAN": 0.85}}, {"form": "C", "Ti": {"height_A": 1.45, "neighbours_A": {"Cu": [2.44, 2.59, 2.6, 2.62, 2.68, 2.68, 2.74, 2.77, 2.84, 2.95, 3.06, 3.14]}, "next_atom_beyond_those_A": 3.17, "Voronoi_volume_A3": 14.9, "from_the_nearest_Cu_site_A": 1.13, "Bader_charge_e": 1.43, "moment_muB": 0.22}, "Cu_atom_farthest_off_a_site": {"height_A": 0.39, "neighbours_A": {"Cu": [2.28, 2.33, 2.38, 2.43, 2.45, 2.46, 2.47, 2.49, 2.64], "Ti": [2.68]}, "next_atom_beyond_those_A": 3.27, "Voronoi_volume_A3": 11.4, "from_the_nearest_Cu_site_A": 1.87}, "Ti_to_that_A": 2.68, "host_atoms_well_off_their_sites": 3, "over_the_lowest_form_eV": {"r²SCAN": 0.93}}, {"form": "D", "Ti": {"height_A": 1.07, "neighbours_A": {"Cu": [2.41, 2.43, 2.46, 2.5, 2.51, 2.61, 2.63, 2.64, 2.64, 2.95, 2.99, 3.04]}, "next_atom_beyond_those_A": 3.49, "Voronoi_volume_A3": 12.9, "from_the_nearest_Cu_site_A": 0.37, "Bader_charge_e": 1.37, "moment_muB": -0.0}, "Cu_atom_farthest_off_a_site": {"height_A": 0.04, "neighbours_A": {"Cu": [2.29, 2.31, 2.32, 2.34, 2.35, 2.35, 2.5, 2.54, 2.79, 2.81], "Ti": [2.46]}, "next_atom_beyond_those_A": 3.75, "Voronoi_volume_A3": 10.4, "from_the_nearest_Cu_site_A": 1.96}, "Ti_to_that_A": 2.46, "host_atoms_well_off_their_sites": 1, "over_the_lowest_form_eV": {"r²SCAN": 0.98}}, {"form": "E", "Ti": {"height_A": 1.73, "neighbours_A": {"Cu": [2.42, 2.42, 2.46, 2.53, 2.53, 2.61, 2.62, 2.65, 2.66, 2.77]}, "next_atom_beyond_those_A": 3.04, "Voronoi_volume_A3": 13.0, "from_the_nearest_Cu_site_A": 1.37, "Bader_charge_e": 1.36, "moment_muB": 0.0}, "host_atoms_well_off_their_sites": 3, "over_the_lowest_form_eV": {"r²SCAN": 1.41}}], "main_hops": [{"hop": 1, "between_forms": ["C", "D"], "atoms_that_move_A": [["Cu", 1.87], ["Cu", 1.6], ["Ti", 1.26]], "Ti_at_the_top": {"height_A": 1.16, "neighbours_A": {"Cu": [2.4, 2.47, 2.49, 2.53, 2.56, 2.67, 2.69, 2.75, 2.86, 2.9, 3.0]}, "next_atom_beyond_those_A": 3.14, "Voronoi_volume_A3": 13.8, "Bader_charge_e": 1.4, "moment_muB": 0.0}, "top_over_its_two_ends_eV": {"r²SCAN": [0.36, 0.31]}, "top_over_the_lowest_form_eV": {"r²SCAN": 1.29}}, {"hop": 2, "between_forms": ["D", "one that isn't listed"], "atoms_that_move_A": [["Ti", 1.54], ["Cu", 1.39], ["Cu", 1.04]], "Ti_at_the_top": {"height_A": 0.64, "neighbours_A": {"Cu": [2.4, 2.4, 2.45, 2.5, 2.56, 2.62, 2.65, 2.66, 2.71, 2.8, 2.85]}, "next_atom_beyond_those_A": 3.08, "Voronoi_volume_A3": 12.7, "Bader_charge_e": 1.37, "moment_muB": 0.0}, "top_over_the_lowest_form_eV": {"r²SCAN": 1.3}}, {"hop": 3, "between_forms": ["one that isn't listed", "E"], "atoms_that_move_A": [["Ti", 1.35], ["Cu", 1.34], ["Cu", 1.3], ["Cu", 0.94]], "Ti_at_the_top": {"height_A": 1.84, "neighbours_A": {"Cu": [2.43, 2.43, 2.45, 2.52, 2.55, 2.63, 2.65, 2.66, 2.68]}, "next_atom_beyond_those_A": 2.99, "Voronoi_volume_A3": 13.2, "Bader_charge_e": 1.37, "moment_muB": 0.0}, "top_over_the_lowest_form_eV": {"r²SCAN": 1.5}}, {"hop": 4, "between_forms": ["B", "E"], "atoms_that_move_A": [["Cu", 1.42], ["Ti", 1.27], ["Cu", 1.24], ["Cu", 0.95]], "Ti_at_the_top": {"height_A": 1.65, "neighbours_A": {"Cu": [2.43, 2.46, 2.47, 2.51, 2.52, 2.54, 2.54, 2.68, 2.69, 2.89, 3.1, 3.14]}, "next_atom_beyond_those_A": 3.5, "Voronoi_volume_A3": 13.0, "Bader_charge_e": 1.36, "moment_muB": 0.0}, "top_over_its_two_ends_eV": {"r²SCAN": [0.73, 0.17]}, "top_over_the_lowest_form_eV": {"r²SCAN": 1.58}}], "lowest_route_along_[001]": {"highest_hop": 2, "migration_barrier_eV": {"r²SCAN": 1.3, "PBEsol": 1.27, "RPBE": 1.09}}, "lowest_route_along_[1-30]": {"highest_hop": 4, "migration_barrier_eV": {"r²SCAN": 1.58, "PBEsol": 1.56, "RPBE": 1.31}}}], "result": {"in the perfect crystal": {"carried_in_r²SCAN_by": "Ti in place of Cu, with one Cu vacancy", "activation_energy_eV": {"r²SCAN": 1.87, "PBEsol": 1.97, "RPBE": 1.62}}, "along [001]": {"carried_in_r²SCAN_by": "Ti as an interstitial, or on a site beside an interstitial Cu atom", "activation_energy_eV": {"r²SCAN": 1.59, "PBEsol": 1.57, "RPBE": 1.36}}, "along [1-30]": {"carried_in_r²SCAN_by": "Ti as an interstitial, or on a site beside an interstitial Cu atom", "activation_energy_eV": {"r²SCAN": 1.87, "PBEsol": 1.85, "RPBE": 1.58}}, "segregation_energy_eV_negative_if_bound": {"r²SCAN": -0.82, "PBEsol": -0.8, "RPBE": -0.65}, "easiest_top_over_the_lowest_state_in_the_perfect_crystal_eV": {"r²SCAN": 0.77, "PBEsol": 0.77, "RPBE": 0.71}, "easiest_direction_less_the_perfect_crystal_eV": {"r²SCAN": -0.28, "PBEsol": -0.4, "RPBE": -0.26}, "agreement": "The methods agree on the sign. In r²SCAN, PBEsol and RPBE the activation energy is lower along the boundary. They span 0.14 eV, or 35% of the largest.", "with_the_segregation_energy_counted": {"about": "That difference plus the segregation energy is the change in the activation energy of the flux of Ti, while it's dilute and in equilibrium with the perfect crystal. A strongly bound one soon fills its sites, and then gains less.", "easiest_direction_less_the_perfect_crystal_eV": {"r²SCAN": -1.1, "PBEsol": -1.21, "RPBE": -0.91}, "agreement": "The methods agree on the sign. In r²SCAN, PBEsol and RPBE that flux has a lower activation energy along the boundary. They span 0.30 eV, or 25% of the largest."}, "log10_rates": {"about": "The common logarithm of (kT/h) exp(−E/kT), per second, with that activation energy as E. The prefactor is assumed, and entropies and correlation are left out, so it may be off by a few powers of ten.", "at_100_C": {"easiest direction": {"r²SCAN": -8.6, "PBEsol": -8.3, "RPBE": -5.5, "spread": 3.1}, "perfect crystal": {"r²SCAN": -12.4, "PBEsol": -13.7, "RPBE": -9.0, "spread": 4.7}}, "at_400_C": {"easiest direction": {"r²SCAN": 1.2, "PBEsol": 1.4, "RPBE": 3.0, "spread": 1.8}, "perfect crystal": {"r²SCAN": -0.9, "PBEsol": -1.6, "RPBE": 1.0, "spread": 2.6}}}}, "structures": {"of": "Ti as an interstitial, or on a site beside an interstitial Cu atom, at the boundary, relaxed in r²SCAN", "cell_A": [[7.1513, 5.6536, 0.0], [-7.1513, 5.6536, 0.0], [0.0, 0.0, 23.2678]], "boundary_at_z_A": 11.63, "symbols": "Cu Cu Cu Cu Cu Cu Cu Cu Cu Cu Cu Cu Cu Cu Cu Cu Cu Cu Cu Cu Cu Cu Cu Cu Cu Cu Cu Cu Cu Cu Cu Cu Cu Cu Cu Cu Cu Cu Cu Cu Cu Cu Cu Cu Cu Cu Cu Cu Cu Cu Cu Cu Cu Cu Cu Cu Cu Cu Cu Cu Cu Cu Cu Cu Cu Cu Cu Cu Cu Cu Cu Cu Cu Cu Cu Cu Cu Cu Cu Cu Cu Cu Cu Cu Cu Cu Cu Cu Cu Cu Cu Cu Cu Cu Cu Cu Cu Cu Cu Cu Cu Cu Cu Cu Cu Cu Cu Cu Cu Cu Cu Cu Cu Cu Cu Cu Cu Cu Cu Cu Cu Cu Cu Cu Cu Cu Cu Cu Cu Cu Cu Cu Cu Cu Cu Cu Cu Cu Cu Cu Cu Cu Cu Cu Cu Cu Cu Cu Cu Cu Cu Cu Cu Cu Cu Cu Cu Cu Cu Cu Ti", "lowest_form_A": [[-0.89, 10.37, 0.0], [-2.68, 6.55, 0.0], [-2.68, 8.78, 1.15], [-0.89, 7.06, 1.56], [-0.89, 7.06, 21.7], [-2.68, 8.78, 22.12], [2.68, 4.71, 0.0], [0.89, 0.9, 0.0], [0.89, 3.13, 1.15], [2.68, 1.4, 1.56], [2.68, 1.4, 21.7], [0.89, 3.13, 22.12], [2.68, 10.37, 0.0], [0.89, 6.55, 0.0], [0.89, 8.78, 1.15], [2.68, 7.06, 1.56], [2.68, 7.06, 21.7], [0.89, 8.78, 22.12], [6.26, 10.37, 0.0], [4.47, 6.55, 0.0], [4.47, 8.78, 1.15], [6.26, 7.06, 1.56], [6.26, 7.06, 21.7], [4.47, 8.78, 22.12], [-2.68, 11.01, 2.09], [-0.89, 9.35, 2.7], [-2.68, 7.6, 3.28], [-0.89, 5.93, 3.81], [-2.68, 9.89, 4.37], [-0.88, 8.18, 4.96], [-2.67, 6.49, 5.52], [-0.89, 10.45, 6.06], [-2.68, 8.75, 6.61], [-0.86, 7.04, 7.23], [-2.69, 11.0, 7.75], [-0.9, 9.33, 8.31], [-2.7, 7.58, 8.8], [-0.88, 5.89, 9.51], [-2.66, 9.92, 9.99], [-1.09, 8.09, 10.45], [-2.79, 6.5, 11.63], [-0.88, 10.31, 11.63], [-1.11, 8.1, 12.81], [-2.66, 9.93, 13.28], [-0.88, 5.9, 13.75], [-2.7, 7.59, 14.47], [-0.9, 9.34, 14.96], [-2.69, 11.01, 15.52], [-0.86, 7.05, 16.03], [-2.68, 8.76, 16.65], [-0.9, 10.45, 17.2], [-2.67, 6.49, 17.74], [-0.88, 8.19, 18.31], [-2.68, 9.9, 18.9], [-0.89, 5.93, 19.45], [-2.68, 7.61, 19.98], [-0.89, 9.35, 20.57], [-2.68, 11.01, 21.18], [0.89, 5.36, 2.09], [2.68, 3.7, 2.69], [0.89, 1.95, 3.27], [2.69, 0.27, 3.81], [0.89, 4.23, 4.36], [2.68, 2.54, 4.94], [0.9, 0.84, 5.49], [2.67, 4.79, 6.07], [0.9, 3.09, 6.63], [2.67, 1.39, 7.19], [0.9, 5.35, 7.81], [2.67, 3.66, 8.31], [0.9, 1.93, 8.93], [2.71, 0.3, 9.5], [0.9, 4.15, 10.11], [2.79, 2.52, 10.47], [0.9, -1.26, 13.38], [2.78, 4.69, 11.63], [2.79, 2.53, 12.8], [0.9, 4.17, 13.14], [2.71, 0.31, 13.76], [0.9, 1.94, 14.33], [2.67, 3.68, 14.95], [0.9, 5.36, 15.45], [2.67, 1.4, 16.08], [0.9, 3.1, 16.64], [2.66, 4.8, 17.2], [0.9, 0.84, 17.78], [2.68, 2.54, 18.32], [0.9, 4.24, 18.9], [2.69, 0.28, 19.45], [0.9, 1.96, 20.0], [2.68, 3.7, 20.58], [0.9, 5.36, 21.18], [0.89, 11.01, 2.09], [2.68, 9.35, 2.7], [0.89, 7.6, 3.28], [2.68, 5.93, 3.81], [0.89, 9.88, 4.38], [2.68, 8.18, 4.96], [0.9, 6.48, 5.52], [2.69, 10.45, 6.06], [0.9, 8.74, 6.66], [2.65, 7.04, 7.23], [0.9, 11.04, 7.72], [2.69, 9.33, 8.3], [0.9, 7.61, 9.01], [2.68, 5.89, 9.51], [0.9, 10.02, 9.89], [2.88, 8.09, 10.45], [0.9, 6.23, 11.57], [2.68, 10.3, 11.63], [2.9, 8.1, 12.81], [0.9, 8.53, 11.65], [2.68, 5.9, 13.75], [0.9, 7.62, 14.24], [2.69, 9.34, 14.96], [0.9, 11.05, 15.55], [2.65, 7.05, 16.03], [0.9, 8.75, 16.6], [2.69, 10.45, 17.2], [0.9, 6.49, 17.74], [2.68, 8.19, 18.31], [0.9, 9.89, 18.89], [2.68, 5.93, 19.45], [0.9, 7.61, 19.99], [2.68, 9.35, 20.57], [0.9, 11.01, 21.17], [4.47, 11.01, 2.09], [6.26, 9.35, 2.69], [4.47, 7.6, 3.28], [6.25, 5.93, 3.81], [4.47, 9.89, 4.37], [6.26, 8.19, 4.94], [4.46, 6.49, 5.52], [6.28, 10.45, 6.07], [4.47, 8.75, 6.61], [6.28, 7.05, 7.19], [4.49, 11.0, 7.74], [6.27, 9.32, 8.31], [4.49, 7.58, 8.8], [6.24, 5.95, 9.5], [4.46, 9.92, 9.99], [6.16, 8.17, 10.47], [4.58, 6.5, 11.63], [6.16, 10.35, 11.63], [6.16, 8.18, 12.8], [4.46, 9.94, 13.28], [6.23, 5.96, 13.76], [4.5, 7.59, 14.47], [6.28, 9.33, 14.96], [4.49, 11.01, 15.52], [6.28, 7.06, 16.08], [4.48, 8.76, 16.65], [6.28, 10.46, 17.2], [4.46, 6.49, 17.74], [6.26, 8.2, 18.32], [4.47, 9.9, 18.9], [6.25, 5.93, 19.45], [4.47, 7.61, 19.99], [6.26, 9.35, 20.58], [4.47, 11.01, 21.18], [0.9, 0.99, 11.63]], "top_of_the_easiest_route_A": [[-0.89, 10.37, 0.0], [-2.68, 6.55, 0.0], [-2.68, 8.78, 1.15], [-0.89, 7.06, 1.56], [-0.89, 7.06, 21.7], [-2.68, 8.78, 22.12], [2.68, 4.71, 0.0], [0.89, 0.9, 0.0], [0.89, 3.13, 1.15], [2.68, 1.4, 1.56], [2.68, 1.4, 21.7], [0.89, 3.13, 22.12], [2.68, 10.37, 0.0], [0.89, 6.55, 0.0], [0.89, 8.78, 1.15], [2.68, 7.06, 1.56], [2.68, 7.06, 21.7], [0.89, 8.78, 22.12], [6.26, 10.37, 0.0], [4.47, 6.55, 0.0], [4.47, 8.78, 1.15], [6.26, 7.06, 1.56], [6.26, 7.06, 21.7], [4.47, 8.78, 22.12], [-2.68, 11.02, 2.09], [-0.89, 9.37, 2.69], [-2.68, 7.63, 3.28], [-0.9, 5.96, 3.82], [-2.67, 9.94, 4.37], [-0.89, 8.24, 4.96], [-2.69, 6.55, 5.53], [-0.86, 10.51, 6.07], [-2.68, 8.84, 6.62], [-0.88, 7.14, 7.22], [-2.66, 11.08, 7.72], [-0.84, 9.45, 8.33], [-2.68, 7.76, 8.78], [-1.08, 6.11, 9.55], [-2.55, 10.22, 9.97], [-0.9, 8.28, 10.47], [-2.62, 6.3, 12.0], [-0.91, 10.35, 11.69], [-0.96, 8.06, 12.79], [-2.75, 9.77, 13.21], [-0.87, 5.82, 13.8], [-2.66, 7.49, 14.44], [-0.92, 9.22, 14.97], [-2.69, 10.92, 15.52], [-0.88, 6.96, 16.09], [-2.68, 8.68, 16.67], [-0.9, 10.38, 17.21], [-2.68, 6.42, 17.77], [-0.89, 8.13, 18.33], [-2.68, 9.84, 18.91], [-0.89, 5.89, 19.47], [-2.68, 7.57, 20.0], [-0.89, 9.33, 20.58], [-2.68, 11.0, 21.18], [0.89, 5.37, 2.09], [2.68, 3.72, 2.69], [0.9, 1.98, 3.28], [2.68, 0.31, 3.82], [0.89, 4.29, 4.36], [2.68, 2.59, 4.95], [0.9, 0.9, 5.53], [2.7, 4.85, 6.08], [0.89, 3.22, 6.6], [2.68, 1.5, 7.22], [0.9, 5.47, 7.69], [2.64, 3.75, 8.52], [0.84, 2.07, 8.7], [2.59, 0.63, 9.76], [0.86, 4.87, 9.94], [3.76, 2.62, 10.95], [0.9, 0.57, 12.14], [2.66, 4.76, 11.58], [2.64, 2.34, 12.94], [0.94, 4.17, 13.28], [2.72, 0.11, 13.87], [0.89, 1.83, 14.47], [2.69, 3.6, 15.02], [0.9, 5.28, 15.54], [2.69, 1.31, 16.09], [0.9, 3.03, 16.68], [2.68, 4.74, 17.23], [0.9, 0.77, 17.76], [2.68, 2.48, 18.34], [0.9, 4.19, 18.92], [2.68, 0.24, 19.46], [0.9, 1.92, 20.0], [2.68, 3.68, 20.58], [0.9, 5.34, 21.19], [0.89, 11.02, 2.09], [2.68, 9.37, 2.68], [0.89, 7.63, 3.27], [2.69, 5.96, 3.81], [0.9, 9.93, 4.37], [2.68, 8.25, 4.94], [0.89, 6.55, 5.49], [2.68, 10.52, 6.08], [0.91, 8.82, 6.66], [2.67, 7.13, 7.17], [0.94, 11.09, 7.82], [2.68, 9.42, 8.35], [0.92, 7.64, 8.97], [2.81, 6.08, 9.46], [0.95, 9.96, 10.1], [2.82, 8.21, 10.5], [0.88, 6.66, 11.74], [2.69, 10.31, 11.72], [2.7, 8.07, 12.82], [0.88, 9.68, 13.28], [2.7, 5.85, 13.79], [0.88, 7.47, 14.37], [2.7, 9.21, 14.98], [0.89, 10.89, 15.52], [2.68, 6.96, 16.08], [0.89, 8.66, 16.64], [2.69, 10.38, 17.21], [0.9, 6.43, 17.78], [2.68, 8.14, 18.32], [0.9, 9.84, 18.9], [2.68, 5.89, 19.47], [0.9, 7.58, 20.0], [2.68, 9.33, 20.57], [0.9, 11.0, 21.18], [4.47, 11.02, 2.09], [6.26, 9.38, 2.69], [4.47, 7.64, 3.28], [6.27, 5.96, 3.82], [4.46, 9.94, 4.36], [6.26, 8.25, 4.94], [4.47, 6.55, 5.5], [6.24, 10.52, 6.08], [4.47, 8.85, 6.61], [6.25, 7.12, 7.16], [4.42, 11.11, 7.79], [6.25, 9.46, 8.42], [4.47, 7.68, 8.74], [6.43, 6.12, 9.62], [4.37, 10.11, 10.05], [5.74, 8.21, 10.59], [4.46, 6.5, 11.89], [6.34, 10.32, 11.63], [6.36, 8.03, 12.83], [4.54, 9.72, 13.23], [6.22, 5.79, 13.84], [4.49, 7.5, 14.4], [6.28, 9.24, 14.98], [4.5, 10.9, 15.52], [6.25, 6.96, 16.1], [4.48, 8.67, 16.65], [6.26, 10.38, 17.22], [4.47, 6.42, 17.77], [6.26, 8.14, 18.34], [4.47, 9.84, 18.9], [6.26, 5.89, 19.46], [4.47, 7.58, 20.0], [6.26, 9.33, 20.58], [4.46, 11.0, 21.18], [1.11, 2.73, 11.0]]}, "notes_on_the_results": {"doubts": ["For Ti in place of Cu, with one Cu vacancy, at the boundary: in this narrow cell it can travel through its periodic image, by a closed row of displaced atoms or by leaving a part of itself behind, which is no lone defect's route. Such forms, and the hops whose proposed paths do so, were set aside. "]}, "run_times": ["search for forms and paths on the learned potential PET-MAD, 21 runs (107 to 161 atoms): 2 to 3,021 s each on 8 vCPUs (AMD EPYC, Intel Xeon).", "search for forms and paths on the learned potential PET-MAD, 3 runs (159 to 161 atoms): 588 to 3,388 s each on 16 vCPUs (AMD EPYC, Intel Xeon).", "force constants on the learned potential PET-MAD, from which DFT's optimiser starts, 32 runs (159 to 161 atoms): 51 to 149 s each on 8 vCPUs (AMD EPYC, Intel Xeon).", "r²SCAN relaxations of forms, paths and saddles in the DFT code, 36 runs (159 to 161 atoms): 13 to 157 s each on one H100.", "r²SCAN single point, with a search for lower electronic states, in the DFT code, 25 runs (107 to 161 atoms): 27 to 78 s each on one H100.", "PBEsol stresses of the perfect crystal, for its lattice, in the DFT code (1 atoms): 4 s on 16 vCPUs (AMD EPYC).", "PBEsol single point, with a search for lower electronic states, in the DFT code, 12 runs (107 to 161 atoms): 21 to 35 s each on one H100.", "RPBE stresses of the perfect crystal, for its lattice, in the DFT code (1 atoms): 5 s on 16 vCPUs (AMD EPYC).", "RPBE single point, with a search for lower electronic states, in the DFT code, 12 runs (107 to 161 atoms): 21 to 58 s each on one H100.", "r²SCAN single point, with a search for lower electronic states, in the DFT code, 3 runs (108 to 160 atoms): 371 to 796 s each on 16 vCPUs (AMD EPYC, Intel Xeon 6975P-C).", "PBEsol single point, with a search for lower electronic states, in the DFT code (160 atoms): 453 s on 16 vCPUs (AMD EPYC).", "RPBE single point, with a search for lower electronic states, in the DFT code (160 atoms): 482 s on 16 vCPUs (AMD EPYC).", "r²SCAN relaxations of forms, paths and saddles in the DFT code, 12 runs (107 to 108 atoms): 187 to 1,778 s each on 8 vCPUs (AMD EPYC, AMD EPYC 9755).", "PBEsol single point, with a search for lower electronic states, in the DFT code (108 atoms): 311 s on 8 vCPUs (AMD EPYC).", "RPBE single point, with a search for lower electronic states, in the DFT code (108 atoms): 339 s on 8 vCPUs (AMD EPYC)."]}